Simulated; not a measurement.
{"formula": "Cs2PtHg", "space_group": "P-3m1", "property": "orbital make-up of the electronic states", "method": {"name": "r²SCAN, with Löwdin's projections of the states", "program": "our DFT code", "known_error": "In our tests on 61 crystals, our DFT code and VASP agreed within 0.05 eV on a centre and 1 point on a share nine times in ten, but another choice of orbitals often changes a share by 10 to 60% of itself, and typically moves a centre by 0.1 eV, or by 0.3 for an early metal's d and 0.7 for a metal's p."}, "notes": ["Our DFT code projects the states on free atoms' orbitals, made orthogonal by Löwdin's method, and our own script averages over energy, so counts and shares are approximate.", "A shell's centre is the mean energy of the middle 80% of its filled states, over all its element's atoms, and its marks are the means around their 10% and 90% points. Its count includes its share of the bonds, so a formally empty shell has one too.", "Energies are from the Fermi level, and states are counted down to −12 eV, or −17 for Cs 5p and Hg 5d. A shell may have gaps between its marks, so its centre is a mean and needn't be a level. Weight in a distant band can pull a mark far out, and the centre too.", "Densities of states are of both spins, and are converged to about 5%, except beside narrow peaks and in dips. Those at the Fermi level are averaged over about 0.1 eV, so beside a steep edge they take in its tail.", "The empty d shell of Cs isn't projected on, though those of Ca, Sr and Ba are. So the other atoms' figures take in part of that weight, and can read up to about a fifth higher than they would beside one of those three.", "These states are calculated without spin–orbit coupling, which would split Cs 5p, Hg 5d and Pt 5d."], "caution": "Some of these results are doubtful; see the notes after them.", "values": {"filled_shells": {"Cs 5p": {"electrons_per_atom": 6.0, "centre_eV": -10.43, "lower_mark_eV": -10.8, "upper_mark_eV": -10.1}, "Pt 5d": {"electrons_per_atom": 9.5, "centre_eV": -2.1, "lower_mark_eV": -2.9, "upper_mark_eV": -1.8}, "Hg 5d": {"electrons_per_atom": 9.9, "centre_eV": -7.6, "lower_mark_eV": -8.0, "upper_mark_eV": -7.5}}, "states_at_the_fermi_level_per_eV_per_atom": 0.35, "mean_states_per_eV_per_atom_in_ranges_from_the_fermi_level": {"−1.5 to 0 eV": 0.18, "−0.3 to 0 eV": 0.26, "0 to 0.3 eV": 0.43, "0 to 1.5 eV": 0.6}, "shares_at_the_fermi_level_percent": {"Pt 5d": 6, "Hg 5d": 1, "the rest": 94}, "states_at_the_fermi_level_per_eV_per_atom_of_its_element": {"Pt 5d": 0.077, "Hg 5d": 0.009}}, "structure": {"cell": {"a": 5.965, "c": 5.315}, "sites": [["Cs", "2d", "1/3", "2/3", 0.1904], ["Pt", "1a", 0, 0, 0], ["Hg", "1b", 0, 0, 0.5]], "relaxed_in": "r²SCAN", "starting_structure": "a calculated one from the Alexandria database"}, "ground_state": {"method": "r²SCAN", "program": "our DFT code", "energy_above_hull_meV_per_atom": 0, "magnetic_order": "none"}, "notes_on_the_results": {"notes": ["Within 1.5 eV of the Fermi level the density of states, per eV and atom and averaged over about 0.1 eV, is highest (0.89) at +1.05 eV. Within 1.5 eV of the Fermi level it is lowest (0.092) at −0.85 eV.", "The rest of the states lies in shells that aren't named, such as most elements' outer s, or in no orbital, as between the atoms. At the Fermi level it is so large that the named shells are a poor description. Most metals' empty p shells aren't projected on, so their neighbours' counts and shares take in part of that weight.", "The remaining notes are on the crystal's structure and ground state.", "Spin–orbit coupling takes the ground state's density of states at the Fermi level from 0.35 to 0.27 per eV per atom."]}, "run_times": {"this_property": ["Our DFT code, r²SCAN single point with density of states (4 atoms, 7×7×7 k-mesh, 13×13×13 k-mesh for the density of states): 14 s on 4 vCPUs (AMD EPYC)."]}}